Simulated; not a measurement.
{"formula": "BiCr3(BO3)4", "space_group": "R32", "property": "surface energy and band edges", "of": {"face": "(1 1 -2 3)", "terminations": ["O (out of BO), with half a plane of O at 0.24 Å and Cr at 0.63 Å beneath it as cut", "2 O, with half a plane of O at 0.23 Å, B (out of BO) at 0.40 Å and 2 Cr at 0.53 Å beneath it as cut"]}, "method": {"name": "r²SCAN+U (U = 1 eV on Cr) on a slab, with HSE06 for the band edges that are marked so", "program": "dft", "known_error": "Magnets with a gap are untested, and on ten faces of other crystals ionisation energies were on average 0.8 eV too low in r²SCAN and 0.4 eV off in HSE06, and up to 1.7 and 1.1 too low. No slab in those tests had a U."}, "notes": ["The slab was started in the crystal's magnetic order, and no other was tried at the face.", "The band edges are the crystal's own, and leave out the face's states in the gap, which either side may hold.", "The moments are sizes, for each element's outermost atoms, however deep those lie. Each is within a sphere whose radius is about 0.4 of its atom's shortest bond, so a change in that bond at the face changes the value by that alone.", "The cut isn't flat, but goes round some atoms.", "The cut breaks 10.1 Cr–O (1.95 to 2.01 Å) and 3.4 Bi–O (2.40 Å) bonds per nm², for the two new faces together.", "The slab's two sides differ, so its energy and stress are their means, and any pair of numbers is in the order of the terminations.", "With a U, the d or f electrons at a face may have several states, and no other was sought.", "The slab is bare and stoichiometric. A learned potential (PET-OMat) chose its cut and starting positions, from which r²SCAN+U relaxed it, with its middle held. A reconstruction may have been missed.", "The remaining notes are on the crystal's structure and ground state.", "In our tests on oxides, the gap in r²SCAN with a U missed measured ones by 0.5 eV on average, and was about as often too wide as too narrow.", "With spin–orbit coupling a gap in r²SCAN+U is usually too narrow, so it needn't be nearer the real one than the gap without.", "r²SCAN+U can choose the wrong magnetic order, or give one to a crystal that really has none."], "values": {"mean_surface_energy_J_per_m2": 1.26, "ionisation_energy_eV": [5.81, 6.15], "electron_affinity_eV": [2.82, 3.15], "ionisation_energy_hse06_eV": [6.53, 6.89], "electron_affinity_hse06_eV": [2.22, 2.57], "filled_surface_states_above_valence_top_eV": 0.35, "empty_surface_states_below_conduction_bottom_eV": 1.19, "mean_tensile_surface_stress_averaged_over_directions_N_per_m": 0.7, "outer_atoms_move_out_from_slab_middle_A": [{"O": -0.13}, {"O": -0.06}], "moment_within_spheres_of_topmost_atoms_μB": [{"Cr": 2.32}, {"Cr": 2.3}], "their_moment_within_spheres_in_the_crystal_μB": [{"Cr": 2.43}, {"Cr": 2.43}]}, "structure": {"cell": {"a": 9.535, "c": 7.522}, "sites": [["Bi", "3a", 0, 0, 0], ["Cr", "9d", 0.5562, 0, 0], ["B", "3b", 0, 0, 0.5], ["B", "9e", 0.4431, 0, 0.5], ["O", "9e", 0.5879, 0, 0.5], ["O", "9e", 0.8552, 0, 0.5], ["O", "18f", 0.03, 0.218, 0.185]], "relaxed_in": "r²SCAN+U (U = 1 eV on Cr)", "starting_structure": "a calculated one from the Alexandria database", "slab": {"atoms": 160, "thickness_A": 17.8, "surface_cell": {"a": 6.05, "b": 14.78, "gamma": 84.3}}}, "ground_state": {"method": "r²SCAN+U", "program": "dft", "energy_above_hull_meV_per_atom": 7, "magnetic_order": "ferromagnetic"}, "notes_on_the_results": {"notes": ["The values leave out spin–orbit coupling, which takes the crystal's gap from 2.99 to 2.63 eV, and can move both band edges.", "Another cut of this face gives 1.23 J/m², as the mean of its two sides."]}, "run_times": {"this_property": ["The learned potential PET-OMat, first guess at the structure, which DFT may not use (20 atoms): 8 s on 4 vCPUs (AMD EPYC).", "The learned potential PET-OMat, screening and relaxations of candidate slabs, 5 runs: from 10 s (at most 96 atoms) to 22 min (at most 200 atoms, 7 faces) on 16 vCPUs (AMD EPYC), summing to 43 min.", "r²SCAN+U single point, 16 runs (spin-polarised, cell with vacuum): from 13 s (40 atoms, 4 k-points) to 4.8 min (160 atoms, 8 k-points) on 16 vCPUs (AMD EPYC), summing to 29 min.", "r²SCAN+U single point, 3 runs (20 atoms, spin-polarised): from 35 s (80 k-points) to 65 s (96 k-points) on 4 vCPUs (AMD EPYC), summing to 2.6 min.", "r²SCAN+U relaxation in a fixed cell, 8 runs (spin-polarised, cell with vacuum): from 44 s (40 atoms, 9 k-points, 6 steps) to 6.8 min (160 atoms, 6 k-points, 7 steps) on 16 vCPUs (AMD EPYC), summing to 25 min.", "r²SCAN+U single point with band energies, 4 runs (spin-polarised, cell with vacuum): from 1.8 min (60 atoms, 16 k-points, bands at 20 k-points) to 9.8 min (160 atoms, 8 k-points, bands at 17 k-points) on 16 vCPUs (AMD EPYC), summing to 24 min.", "r²SCAN+U single point with band energies (20 atoms, 54 k-points, bands at 1 k-point, spin-polarised): 19 s on 4 vCPUs (AMD EPYC).", "HSE06 single point with band energies (20 atoms, 54 k-points, bands at 4 k-points, spin-polarised): 73 s on 16 vCPUs (AMD EPYC).", "HSE06 single point, 4 runs (spin-polarised, cell with vacuum): from 39 s (40 atoms, 4 k-points) to 4.1 min (100 atoms, 2 k-points) on 16 vCPUs (AMD EPYC), summing to 11 min.", "Together these used 36 vCPU-hours.", "These runs were for 4 cuts of its faces together."]}}